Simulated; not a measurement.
{"subject": "Diffusion of one Ag adatom on two layers of pseudomorphic Ag on Ru(0001)", "series": ["Adatoms on two layers of pseudomorphic Ag on Ru(0001), in which the adatom changes", "Ag adatoms on Ru(0001), with a pseudomorphic cap beneath them, in which the cap changes"], "substrate": "The cell has Ag₃₂Ru₄₈ and one adatom, in 10.79 × 10.79 Å at 60°, and is 24.0 Å high. It was cut from the hcp crystal (a = 2.697 Å in r²SCAN+rVV10, and r²SCAN+rVV10's c/a of 1.577), with close-packed rows along x, and its lowest 32 atoms are held. The added element's arrangement is a chosen model, begun on the sites that continue the metal's own stacking, and wasn't compared with others, such as mixed, clustered or misfitted ones. The clean slab was relaxed in each semilocal method, also from one random shake, which found nothing lower by over 0.02 eV. The lowest site's slab was also relaxed without its adatom. That found nothing lower in r²SCAN+rVV10 and PBEsol. It ended under that clean slab, by 0.51 eV in RPBE (with atoms moved by up to 1.3 Å). So there adsorption energies count from that reconstructed layer, which this cell's size may select, and whose arrangement the site may or may not share. The clean surface's other values, the changes from it and the names of places are of the first structure. No other reconstruction was tried, whatever the real face does.", "method": {"r²SCAN+rVV10": "Plane-wave PAW in the DFT code, with a cutoff of 450 eV (the middle of a smooth one), 3 × 3 k-points centred on Γ, Gaussian smearing of 0.15 eV extrapolated to zero, and a dipole correction. Sites and saddles were run without spin, unless a test of each found a lower magnetic state. Each site and saddle is converged to 0.03 eV/Å on DFT's own forces, and each saddle's DFT curvature along its path is negative or nearly zero, unless a doubt says otherwise. Forces had an SCF tolerance of 1e-6 eV an atom, which is looser than the default. Each energy had the default, and the program's search for lower electronic states.", "PBEsol": "Converged in the same way at its own lattice constant (-0.2%), with a cutoff of 420 eV. Its points began at r²SCAN+rVV10's, and it had no search of its own for other sites or paths.", "RPBE": "Converged in the same way at its own lattice constant (+1.4%), with a cutoff of 420 eV. r²SCAN+rVV10's points didn't give its barriers, so it had a search of its own, from those paths.", "search": "The learned potential PET-MAD-S v1.6.0, corrected to this case's 19 r²SCAN+rVV10 points, proposed the structures. From 6 unlike places it found 3 sites and traced 4 paths between sites, and 6 exchanges with one surface atom, of which DFT followed the lowest if it came within about 0.6 eV of the hops. Every energy here is DFT's, but which sites a saddle joins, and the stability of each point in other directions, rest on that corrected potential. An exchange that DFT didn't follow can still end far below the adatom's lowest site.", "left_out": "The energies have no zero-point or thermal part, and no spin–orbit coupling. The cell is neutral, and the surface has no defects but those named."}, "known_errors": ["No measurement on a strained, capped, alloyed or partly covered metal was compared. Against 87 measured barriers on flat faces, mostly of metals, r²SCAN+rVV10's median error is 26% (0.08 eV), more often too high than too low, which misses our mark of 20%. Between cases that share an adatom or a substrate and differ by over 0.1 eV, it has the right order in 169 of 186 pairs, with a mean error of 47% of the mean difference. The measurements have errors too, and those of different laboratories sometimes differ severalfold. On the 67 that all three have, the median errors are 25% in r²SCAN+rVV10, 26% in PBEsol and 19% in RPBE.", "Against 26 measured adsorption energies of metal atoms, nearly all on metals, r²SCAN+rVV10's median error is 26% (0.53 eV; always guessing the measured median gives 15%), and it binds too strongly in 21. That misses our mark of 10%.", "A harder search from other starts, begun on another potential, was made for 24 random cases of this sort. It changed none of 31 barriers by over 0.03 eV, and 2 more had a value in only one of the searches. Rearranged structures are only met by chance, and it met one over 0.1 eV below the usual search's lowest in 1 of those cases. In one its lowest site was 1.6 eV (20%) higher.", "In 15 random cases on flat metals, two more layers with a finer k-mesh and more vacuum changed barriers by a mean of 0.01 eV (2% of their mean size) and at most 0.03 eV, and adsorption energies by a mean of 0.04 eV (1% or less of their mean size) and at most 0.14 eV. In 1 case the larger cell gave no barrier. In one more the two cells' lowest sites were unlike structures, 2.8 eV apart.", "In 11 random cases on flat metals, a wider cell changed barriers by a mean of 0.01 eV (3% of their mean size) and at most 0.07 eV, and adsorption energies by a mean of 0.04 eV (1% of their mean size) and at most 0.11 eV. In one more the two cells' lowest sites were unlike structures, 1.1 eV apart."], "meanings": "An adsorption energy is from the clean slab and the free atom, and is negative where the atom binds. A barrier for hopping is the highest saddle on the lowest route that was found from the adatom's lowest site to a copy of it, less that site's energy. A structure counts as rearranged, and not as a site, if an atom of the slab has left its place, or if the adatom lies over 2 Å below where it would touch the slab from above (by covalent radii). In an exchange the adatom takes a surface atom's place, and that atom becomes the adatom. Its barrier also counts from the lowest site.", "doubts": ["Some of these results are doubtful; see the notes after them."], "energies_eV": {"barrier for hopping, in the easiest direction": {"r²SCAN+rVV10": 0.039, "PBEsol": 0.01}, "barrier for exchange with a surface atom": {"RPBE": 0.632}, "adsorption energy": {"r²SCAN+rVV10": -2.427, "PBEsol": -2.29, "RPBE": -1.867}}, "not_found": ["The barrier for hopping in the easiest direction isn't given in RPBE, as RPBE's lowest route is at its top mostly a shift of the whole reconstructed layer, and not a move of the adatom. That route's top lies 0.25 eV above the site."], "agreement_between_methods": ["The barrier for hopping spans 0.029 eV among these 2 methods, or 118% of their mean size.", "The adsorption energy spans 0.560 eV among these 3 methods, or 26% of their mean size.", "They agree on the sign of each energy that more than one of them gives."], "routes_in_r²SCAN+rVV10": {"barrier for hopping, in the easiest direction": "Routes of this height span the whole plane. On the corrected potential one of them has 4 moves, of 0.3, 1.1, 0.3 and 1.0 Å, and advances by (-1.3, 2.3) Å."}, "sites_and_saddles_in_r²SCAN+rVV10": {"lowest site": {"place": "a bridge", "nearest_neighbours_A": "2 Ag at 2.70, 1 Ag at 2.88, 1 Ag at 2.89", "height_over_the_clean_slab's_outermost_atom_A": 2.18, "most_displaced_atom_of_the_slab": "Ag, by 0.69 Å", "adatom's_Bader_charge_e": 0.06, "adatom's_Hirshfeld_moment_muB": 0.0, "change_in_the_work_function_eV": -0.39, "atoms_around_the_adatom_A": "Ag 0.00 0.00 0.00; Ag 1.35 -0.20 -2.33; Ag -1.36 -0.20 -2.33; Ag -0.01 2.14 -1.92; Ag -0.01 -2.47 -1.49; Ag 2.69 2.17 -2.18; Ag -2.70 2.17 -2.18"}, "saddle of the hop": {"energy_over_the_lowest_site_eV": 0.039, "place": "an hcp hollow (above an atom of the second layer)", "nearest_neighbours_A": "1 Ag at 2.71, 1 Ag at 2.72, 1 Ag at 2.75", "height_over_the_clean_slab's_outermost_atom_A": 2.16, "most_displaced_atom_of_the_slab": "Ag, by 0.13 Å", "adatom's_Bader_charge_e": 0.07, "adatom's_Hirshfeld_moment_muB": 0.0, "change_in_the_work_function_eV": -0.42, "adatom's_rough_share_of_the_motion_along_the_path": 0.63, "atoms_around_the_adatom_A": "Ag 0.00 0.00 0.00; Ag 1.35 0.68 -2.25; Ag -1.38 0.68 -2.24; Ag -0.01 -1.67 -2.18; Ag -0.01 3.00 -2.03; Ag 2.68 -1.66 -2.07; Ag -2.71 -1.66 -2.08"}, "other site 1": {"energy_over_the_lowest_site_eV": 0.001, "place": "a bridge", "nearest_neighbours_A": "2 Ag at 2.70, 1 Ag at 2.87, 1 Ag at 2.88", "height_over_the_clean_slab's_outermost_atom_A": 2.19, "most_displaced_atom_of_the_slab": "Ag, by 0.65 Å", "adatom's_Bader_charge_e": 0.06, "adatom's_Hirshfeld_moment_muB": 0.0, "change_in_the_work_function_eV": -0.39, "atoms_around_the_adatom_A": "Ag 0.00 0.00 0.00; Ag -1.34 0.16 -2.34; Ag 1.36 0.16 -2.33; Ag 0.01 -2.18 -1.88; Ag 0.01 2.44 -1.54; Ag -2.69 -2.20 -2.17; Ag 2.70 -2.20 -2.17"}}, "in_the_other_searches": {"RPBE": {"lowest site": {"nearest_neighbours_A": "1 Ag at 2.72, 2 Ag at 2.99, 2 Ag at 3.02", "size_of_the_adatom's_moment_muB": 0.0}, "saddle of the easiest hop": {"nearest_neighbours_A": "1 Ag at 2.68, 1 Ag at 3.02, 1 Ag at 3.06, 1 Ag at 3.16", "size_of_the_adatom's_moment_muB": 0.0}}}, "clean_surface": {"work_function_eV": {"r²SCAN+rVV10": 4.69, "PBEsol": 4.76, "RPBE": 4.45}, "top_layer's_d_band_centre_from_the_Fermi_level_eV": {"r²SCAN+rVV10": {"Ag": -4.66}}}, "free_atom": {"moment_muB": {"r²SCAN+rVV10": 1.0, "PBEsol": 1.0, "RPBE": 1.0}}, "notes_on_the_results": {"doubts": ["RPBE converged on a lower minimum than the one given, which the search's last paths don't include, so it may have missed a lower site.", "The search met a structure in which the atom has gone beneath the surface, or displaced or reacted with its atoms, and which is 0.49 eV lower in RPBE. So any barriers are those of a metastable adatom, and the barrier to that structure, which wasn't calculated, may be lower.", "In RPBE a path between sites that is lower than the hop leads down into a rearranged structure, on the corrected potential. It wasn't counted as a hop, so the atom may well sink or react before it hops, and no rates are given."]}, "run_times": ["r²SCAN+rVV10 relaxation of a bulk metal in the DFT code (2 atoms): 12 s on 8 vCPUs (AMD EPYC).", "r²SCAN+rVV10 relaxation of a clean slab (80 atoms): 491 s on 16 vCPUs (AMD EPYC).", "search for sites and paths on the learned potential PET-MAD-S v1.6.0 (81 atoms): 513 s on 8 vCPUs (Intel Xeon).", "r²SCAN+rVV10 single points that steer the search in the DFT code, 4 runs (81 atoms): 45 to 467 s each on 16 vCPUs (AMD EPYC, AMD EPYC 9755, Intel Xeon).", "search for sites and paths on the learned potential PET-MAD-S v1.6.0, corrected to the DFT points so far, 23 runs (81 atoms): 248 to 3,582 s each on 8 vCPUs (AMD EPYC, Intel Xeon).", "r²SCAN+rVV10 points that settle a minimum, and its search for lower states, in the DFT code, 4 runs (81 atoms): 897 to 1,713 s each on 16 vCPUs (AMD EPYC, AMD EPYC 9755, Intel Xeon, Intel Xeon 6975P-C).", "r²SCAN+rVV10 points that settle a saddle, and its search for lower states, in the DFT code, 3 runs (81 atoms): 634 to 1,107 s each on 16 vCPUs (AMD EPYC, Intel Xeon).", "r²SCAN+rVV10 single point of a clean slab, with the search for lower states, in the DFT code (80 atoms): 722 s on 16 vCPUs (AMD EPYC).", "r²SCAN+rVV10 states of a free atom in the DFT code (1 atoms): 28 s on 8 vCPUs (AMD EPYC).", "r²SCAN+rVV10 single points for the adatom's vibrations in the DFT code, 2 runs (81 atoms): 389 to 785 s each on 16 vCPUs (Intel Xeon).", "PBEsol relaxation of a bulk metal in the DFT code (2 atoms): 8 s on 8 vCPUs (AMD EPYC).", "PBEsol relaxation of a clean slab, 2 runs (80 atoms): 27 to 258 s each on 16 vCPUs (AMD EPYC).", "PBEsol single point of a clean slab, with the search for lower states, in the DFT code (80 atoms): 437 s on 16 vCPUs (AMD EPYC).", "PBEsol states of a free atom in the DFT code (1 atoms): 9 s on 8 vCPUs (AMD EPYC).", "PBEsol points that settle a minimum, and its search for lower states, in the DFT code, 3 runs (81 atoms): 278 to 1,033 s each on 16 vCPUs (AMD EPYC, Intel Xeon).", "PBEsol points that settle a saddle, and its search for lower states, in the DFT code, 3 runs (81 atoms): 393 to 562 s each on 16 vCPUs (AMD EPYC).", "RPBE relaxation of a bulk metal in the DFT code (2 atoms): 8 s on 8 vCPUs (AMD EPYC).", "RPBE relaxation of a clean slab, 2 runs (80 atoms): 24 to 247 s each on 16 vCPUs (AMD EPYC).", "RPBE single point of a clean slab, with the search for lower states, in the DFT code (80 atoms): 460 s on 16 vCPUs (AMD EPYC).", "RPBE states of a free atom in the DFT code (1 atoms): 10 s on 8 vCPUs (AMD EPYC).", "RPBE points that settle a minimum, and its search for lower states, in the DFT code, 10 runs (81 atoms): 352 to 1,514 s each on 16 vCPUs (AMD EPYC, Intel Xeon).", "RPBE points that settle a saddle, and its search for lower states, in the DFT code, 21 runs (81 atoms): 122 to 1,705 s each on 16 vCPUs (AMD EPYC, Intel Xeon).", "RPBE single points that steer the search in the DFT code, 33 runs (81 atoms): 58 to 361 s each on 16 vCPUs (AMD EPYC, AMD EPYC 9755, Intel Xeon, Intel Xeon 6975P-C).", "search for sites and paths on the learned potential PET-MAD-S v1.6.0, corrected to the DFT points so far, 8 runs (81 atoms): 657 to 6,086 s each on 16 vCPUs (AMD EPYC, Intel Xeon).", "RPBE single points that steer the search in the DFT code, 9 runs (81 atoms): 11 to 23 s each on one H100.", "RPBE points that settle a minimum, and its search for lower states, in the DFT code, 7 runs (81 atoms): 35 to 58 s each on one H100.", "RPBE points that settle a saddle, and its search for lower states, in the DFT code, 14 runs (81 atoms): 37 to 78 s each on one H100.", "r²SCAN+rVV10 points that settle a minimum, and its search for lower states, in the DFT code (81 atoms): 51 s on one H100.", "PBEsol points that settle a minimum, and its search for lower states, in the DFT code (81 atoms): 88 s on one H100.", "r²SCAN+rVV10 relaxation of a clean slab (80 atoms): 12 s on one H100.", "r²SCAN+rVV10 single point of a clean slab, with the search for lower states, in the DFT code (80 atoms): 32 s on one H100.", "PBEsol relaxation of a clean slab (80 atoms): 18 s on one H100.", "PBEsol single point of a clean slab, with the search for lower states, in the DFT code (80 atoms): 27 s on one H100.", "RPBE relaxation of a clean slab (80 atoms): 14 s on one H100.", "RPBE single point of a clean slab, with the search for lower states, in the DFT code (80 atoms): 21 s on one H100."]}